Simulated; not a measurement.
{"formula": "Na2Se", "space_group": "Fm-3m", "property": "self-trapping of a carrier as a small polaron", "of": {"carrier": "electron"}, "method": {"name": "r²SCAN+rVV10 supercell at one k-point, searched from several distortions in PBEsol, with the carrier's self-interaction avoided by taking its energy from an orbital of the distorted, neutral cell and its forces from a run with a twentieth of it", "program": "VASP 6.6.1, with our DFT code for the permittivities", "known_error": "In 34 cases in oxides and halides, of which only three were free holes, it agreed with measurement on whether a carrier traps itself."}, "notes": ["A starting distortion around a single atom was calculated for Na, and for no other element.", "The remaining notes are on the crystal's structure and ground state.", "The gap in r²SCAN+rVV10 is typically 20 to 30% too narrow, by our tests."], "caution": "The crystal's structure or ground state is in some doubt; see the notes after the results.", "values": {"trapping_energy_eV": 0.0}, "structure": {"cell": {"a": 6.751}, "sites": [["Na", "8c", 0.25, 0.25, 0.25], ["Se", "4a", 0, 0, 0]], "relaxed_in": "r²SCAN+rVV10", "starting_structure": "a measured one from the Crystallography Open Database"}, "ground_state": {"method": "r²SCAN+rVV10", "program": "our DFT code", "energy_above_hull_meV_per_atom": 0, "magnetic_order": "none"}, "notes_on_the_results": {"notes": ["The supercell has 48 atoms, and its images lie 11.7 Å apart. In that cell, at one mean-value k-point, away from Γ, VASP relaxed two starting distortions with PBEsol, in which none bound the electron, and then the likeliest of them with r²SCAN+rVV10. In r²SCAN+rVV10, at that k-point, the undistorted cell's lowest empty orbital is 58% on Se and 42% on Na, counting only what lies within spheres about the atoms, which would miss much of it if it is s-like.", "No self-trapped electron was found. From the likeliest starting structure it spread too far to count as localised in both functionals, even when the forces that it exerts on the atoms were artificially increased. So the trapping energy is given as 0. A large polaron, wider than the cell, isn't ruled out.", "The remaining notes are on the crystal's structure and ground state.", "Learned potentials relaxed some other structures of this formula and put them higher, and DFT didn't calculate them, so one may still be lower."]}, "run_times": {"this_property": ["Our DFT code, r²SCAN single point, 2 runs (3 atoms): 4 s (5×5×5 k-mesh) and 5 s (8×8×8 k-mesh) on 4 vCPUs (AMD EPYC).", "Our DFT code, r²SCAN single point with band energies, 2 runs (3 atoms, 5×5×5 k-mesh): 5 s (bands at 9 k-points) and 6 s (bands at 47 k-points) on 4 vCPUs (AMD EPYC).", "Our DFT code, r²SCAN DFPT Γ-point phonons, permittivity and Born charges with their ground state (3 atoms, 6×6×6 k-mesh, further k-points of its own for the field's response): 21 s on 4 vCPUs (AMD EPYC)."]}}